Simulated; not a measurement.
{"series": "Core levels after a step on α-cristobalite SiO₂(101) with 4.9 single silanols per nm²: first a precursor of Mo binds at O–H and loses Cl as HCl; and in this step H₂S replaces the grafted group's Cl with SH, releasing HCl", "what_changes": "the rest of the precursor", "about": "These values are gathered from the members' own records, and the series may have further members that aren't given here. A pair of members is compared in the methods that have both. The methods disagree on it if two put it in opposite orders, each by more than any stated margin, and it's otherwise too close to tell if one is within that margin. Signs are counted likewise. A percentage is null where the mean size is within the margin. Agreement between methods doesn't show that they're right.", "quantities": [{"quantity": "Mo 3d5/2 binding energy from the clean face's vacuum level, in eV", "methods_and_checks": ["Plane-wave PAW DFT in VASP 6.6.1, as the difference of total energies with and without a core hole, corrected on a surface for the hole's periodic images. Each functional takes the same structure, which r²SCAN+rVV10 in our DFT code relaxed, mostly from a learned potential's proposal. Each element's binding energies are tied to one measured line, so the functionals' agreement on their size shows little, and it's their changes between members that test them. The runs have a frozen core, and on our test molecules r²SCAN's 2p shifts of Al, Si, P and S were on average 6 to 7% larger than all-electron PySCF's, by up to 0.6 eV, and some metals' were off by as large a share or more. A small shift whose initial- and final-state parts nearly cancel can be off by a larger one. A member with unlike atoms of an element gives the sort that its note names. Unless the quantity names an element, that atom can be of another element from one member to the next, as the one that binds comes first. Outside metals each face has its own zero, its vacuum level, so a change of binding energy between faces includes that of their potentials, and spectra wouldn't show it as it stands. Members can differ in their site and coverage, and their own records have the known errors."], "members": [{"member": "MoCl₅", "note": "3d5/2 of Mo in Cl3HMoS, bonded to 3 Cl and S, and to O of the surface; its own record has a doubt; its sort is unchecked against measurements. Its energy was slow to settle, probably as electrons drifted into a level that the hole pulls down, so every functional's value may include some or all of that transfer. Its values, but for PBEsol's, are from a second start, which stops sooner, with less transfer of electrons, and where a transfer is real the first may be the better.", "r²SCAN": 238.17, "HSE06": 238.86, "PBEsol": 237.6}, {"member": "MoOCl₄", "note": "3d5/2 of Mo in Cl2HMoOS, bonded to O, 2 Cl and S, and to O of the surface; its own record has a doubt; its sort is unchecked against measurements. Its energy was slow to settle, probably as electrons drifted into a level that the hole pulls down, so every functional's value may include some or all of that transfer. Its values, but for PBEsol's, are from a second start, which stops sooner, with less transfer of electrons, and where a transfer is real the first may be the better.", "HSE06": 239.72, "PBEsol": 238.39}]}, {"quantity": "Cl 2p3/2 binding energy from the clean face's vacuum level, in eV", "methods_and_checks": ["Plane-wave PAW DFT in VASP 6.6.1, as the difference of total energies with and without a core hole, corrected on a surface for the hole's periodic images. Each functional takes the same structure, which r²SCAN+rVV10 in our DFT code relaxed, mostly from a learned potential's proposal. Each element's binding energies are tied to one measured line, so the functionals' agreement on their size shows little, and it's their changes between members that test them. The runs have a frozen core, and on our test molecules r²SCAN's 2p shifts of Al, Si, P and S were on average 6 to 7% larger than all-electron PySCF's, by up to 0.6 eV, and some metals' were off by as large a share or more. A small shift whose initial- and final-state parts nearly cancel can be off by a larger one. A member with unlike atoms of an element gives the sort that its note names. Unless the quantity names an element, that atom can be of another element from one member to the next, as the one that binds comes first. Outside metals each face has its own zero, its vacuum level, so a change of binding energy between faces includes that of their potentials, and spectra wouldn't show it as it stands. Members can differ in their site and coverage, and their own records have the known errors."], "members": [{"member": "MoCl₅", "note": "2p3/2 of Cl in Cl3HMoS, bonded to Mo; its sort is unchecked against measurements", "r²SCAN": 204.86, "HSE06": 204.91, "PBEsol": 204.86}, {"member": "MoOCl₄", "note": "2p3/2 of Cl in Cl2HMoOS, bonded to Mo; its sort is unchecked against measurements", "r²SCAN": 205.09, "HSE06": 205.18, "PBEsol": 205.1}], "agreement": {"margin": 0.1, "all methods": {"on_each_member's_sign": {"agree": 2, "disagree": 0}, "on_each_pair's_order": {"agree": 1, "disagree": 0}}, "HSE06 against r²SCAN": {"on_each_member's_sign": {"agree": 2, "disagree": 0}, "on_each_pair's_order": {"agree": 1, "disagree": 0}, "mean_difference": 0.07, "mean_absolute_difference_as_percent_of_the_mean_size": 0.0, "mean_absolute_difference_in_changes_between_members_as_percent_of_their_mean_size": 17.4}, "PBEsol against r²SCAN": {"on_each_member's_sign": {"agree": 2, "disagree": 0}, "on_each_pair's_order": {"agree": 1, "disagree": 0}, "mean_difference": 0.005, "mean_absolute_difference_as_percent_of_the_mean_size": 0.0, "mean_absolute_difference_in_changes_between_members_as_percent_of_their_mean_size": 4.3}}}, {"quantity": "S 2p3/2 binding energy from the clean face's vacuum level, in eV", "methods_and_checks": ["Plane-wave PAW DFT in VASP 6.6.1, as the difference of total energies with and without a core hole, corrected on a surface for the hole's periodic images. Each functional takes the same structure, which r²SCAN+rVV10 in our DFT code relaxed, mostly from a learned potential's proposal. Each element's binding energies are tied to one measured line, so the functionals' agreement on their size shows little, and it's their changes between members that test them. The runs have a frozen core, and on our test molecules r²SCAN's 2p shifts of Al, Si, P and S were on average 6 to 7% larger than all-electron PySCF's, by up to 0.6 eV, and some metals' were off by as large a share or more. A small shift whose initial- and final-state parts nearly cancel can be off by a larger one. A member with unlike atoms of an element gives the sort that its note names. Unless the quantity names an element, that atom can be of another element from one member to the next, as the one that binds comes first. Outside metals each face has its own zero, its vacuum level, so a change of binding energy between faces includes that of their potentials, and spectra wouldn't show it as it stands. Members can differ in their site and coverage, and their own records have the known errors."], "members": [{"member": "MoCl₅", "note": "2p3/2 of S in Cl3HMoS, bonded to H and Mo; its sort is unchecked against measurements", "r²SCAN": 169.02, "HSE06": 169.11, "PBEsol": 168.95}, {"member": "MoOCl₄", "note": "2p3/2 of S in Cl2HMoOS, bonded to H and Mo; its sort is unchecked against measurements", "r²SCAN": 168.38, "HSE06": 168.46, "PBEsol": 168.37}], "agreement": {"margin": 0.1, "all methods": {"on_each_member's_sign": {"agree": 2, "disagree": 0}, "on_each_pair's_order": {"agree": 1, "disagree": 0}}, "HSE06 against r²SCAN": {"on_each_member's_sign": {"agree": 2, "disagree": 0}, "on_each_pair's_order": {"agree": 1, "disagree": 0}, "mean_difference": 0.085, "mean_absolute_difference_as_percent_of_the_mean_size": 0.1, "mean_absolute_difference_in_changes_between_members_as_percent_of_their_mean_size": 1.6}, "PBEsol against r²SCAN": {"on_each_member's_sign": {"agree": 2, "disagree": 0}, "on_each_pair's_order": {"agree": 1, "disagree": 0}, "mean_difference": -0.04, "mean_absolute_difference_as_percent_of_the_mean_size": 0.0, "mean_absolute_difference_in_changes_between_members_as_percent_of_their_mean_size": 9.4}}}, {"quantity": "shift from the substrate's own line, of a surface atom that the species has changed, in eV", "methods_and_checks": ["Plane-wave PAW DFT in VASP 6.6.1, as the difference of total energies with and without a core hole, corrected on a surface for the hole's periodic images. Each functional takes the same structure, which r²SCAN+rVV10 in our DFT code relaxed, mostly from a learned potential's proposal. Each element's binding energies are tied to one measured line, so the functionals' agreement on their size shows little, and it's their changes between members that test them. The runs have a frozen core, and on our test molecules r²SCAN's 2p shifts of Al, Si, P and S were on average 6 to 7% larger than all-electron PySCF's, by up to 0.6 eV, and some metals' were off by as large a share or more. A small shift whose initial- and final-state parts nearly cancel can be off by a larger one. A member with unlike atoms of an element gives the sort that its note names. Unless the quantity names an element, that atom can be of another element from one member to the next, as the one that binds comes first. Outside metals each face has its own zero, its vacuum level, so a change of binding energy between faces includes that of their potentials, and spectra wouldn't show it as it stands. Members can differ in their site and coverage, and their own records have the known errors."], "members": [{"member": "MoCl₅", "note": "1s of surface O bonded to Si, and to Mo of the species; its sort is unchecked against measurements", "r²SCAN": 0.25, "HSE06": 0.27, "PBEsol": 0.26}, {"member": "MoOCl₄", "note": "1s of surface O bonded to Si, and to Mo of the species; its own record has a doubt; its sort is unchecked against measurements. Its energy was slow to settle, probably as electrons drifted into a level that the hole pulls down, so every functional's value may include some or all of that transfer.", "HSE06": 0.12, "PBEsol": 0.15}]}]}